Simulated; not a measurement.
{"formula": "Ta3As", "space_group": "C2/c", "property": "surface energy and work function", "of": {"face": "(0 0 1)", "termination": "Ta, with Ta at 0.36 Å and Ta at 0.46 Å beneath it as cut"}, "method": {"name": "r²SCAN on a slab", "program": "dft", "known_error": "In our r²SCAN tests, work functions were 0.2 eV too low on average and up to 0.7 (37 faces of 16 crystals), and five elements' mean surface energies within 21% of measurement; compounds' are untested."}, "notes": ["The surface stress is rough: in our test on one face of a metal, it went from 0.8 to 1.9 N/m with the mesh and the thickness.", "The cut breaks 37.2 Ta–Ta (2.92 to 3.64 Å) and 16.0 Ta–As (2.62 to 3.01 Å) bonds per nm², for the two new faces together.", "The slab is bare and stoichiometric. A learned potential (PET-OMat) chose its cut and starting positions, from which r²SCAN relaxed it. A reconstruction may have been missed, and no other thickness was tried.", "The values leave out spin–orbit coupling.", "The remaining notes are on the crystal's structure and ground state.", "A real form can lie above another if it is made at high pressure or temperature. DFT can also misrank two forms, as r²SCAN puts rutile above anatase, and hcp Co above bcc."], "values": {"surface_energy_J_per_m2": 1.77, "work_function_eV": 3.65, "tensile_surface_stress_averaged_over_directions_N_per_m": 0.0, "outer_atoms_move_out_from_slab_middle_A": {"Ta": -0.38}}, "structure": {"cell": {"a": 14.718, "b": 5.108, "c": 14.573, "beta": 90.67}, "sites": [["Ta", "8f", 0.0485, 0.251, 0.0062], ["Ta", "8f", 0.0663, -0.0018, 0.3292], ["Ta", "8f", 0.0743, 0.4897, 0.6776], ["Ta", "8f", 0.1588, 0.246, 0.5044], ["Ta", "8f", 0.2417, 0.2425, 0.2976], ["Ta", "8f", 0.2471, 0.2305, 0.9091], ["As", "8f", 0.1001, 0.4996, 0.8595], ["As", "8f", 0.1141, 0.0136, 0.1563]], "relaxed_in": "r²SCAN", "starting_structure": "a calculated one from the Materials Project", "slab": {"atoms": 32, "thickness_A": 14.6, "surface_cell": {"a": 5.11, "b": 7.79, "gamma": 109.1}}}, "ground_state": {"method": "r²SCAN", "program": "dft", "energy_above_hull_meV_per_atom": 11, "magnetic_order": "none"}, "notes_on_the_results": {"notes": ["The remaining notes are on the crystal's structure and ground state.", "The crystal lies 11 meV per atom above another structure of this formula, one from the Materials Project in space group P4_2/n."]}, "run_times": {"this_property": ["The learned potential PET-OMat, first guess at the structure, which DFT may not use (32 atoms): 8 s on 4 vCPUs (Intel Xeon).", "The learned potential PET-OMat, screening and relaxations of candidate slabs, 4 runs: from 9 s (at most 148 atoms) to 2.9 min (at most 112 atoms, 12 faces) on 16 vCPUs, summing to 5.3 min.", "r²SCAN relaxation in a fixed cell, 3 runs (cell with vacuum): from 2.0 min (32 atoms, 64 k-points, 8 steps) to 3.4 min (64 atoms, 24 k-points, 8 steps) on 16 vCPUs (AMD EPYC), summing to 8.3 min.", "r²SCAN single point, 6 runs: from 67 s (32 atoms, 121 k-points, cell with vacuum) to 2.4 min (64 atoms, 44 k-points, cell with vacuum) on 16 vCPUs, summing to 10 min.", "Together these used 6.4 vCPU-hours.", "These runs were for 3 cuts of its faces together."]}}